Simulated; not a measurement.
{"material": "amorphous SiO₂/largely crystalline HfO₂ with an oxide layer of 75% V and 25% Nb", "family": "dipole layers between amorphous silica and largely crystalline hafnia", "design": {"dopant": "V", "codopant": "Nb", "share": 25}, "added_cations_1e14_per_cm2": {"Nb": 1.81, "V": 5.44}, "method": "Learned potentials made this structure. NEP89 quenched the two films, and PET-MAD relaxed them, and then, with every mass set to 25 u, melted the middle of the stack at 5000 K, held it at 3200 K for 4.5 ps, cooled it to 1400 K in 9 ps and then to 100 K, and relaxed it. r²SCAN at 500 eV (PAW, Γ point, dipole correction) then relaxed it for up to 12 steps, towards 0.12 eV/Å. Atoms tagged 0 stayed where the potentials put them, and those tagged 2 moved as one body. The undoped stacks' and crystalline oxides' values were calculated beforehand in the DFT code, with the same PAW files. A threshold shift is the vacuum step of a blank, which is the same stack with a layer of HfO₂, less this stack's.", "check_against_measurements": "This method missed its check: for six elements, differences between mean shifts were 0.32 V off, where 0.25 was allowed and predicting no change gives 0.44. That supports a large change's direction, and not its size. The other quantities are unchecked. No measured shift was compared for Nb. No measured shift was compared for V.", "limits": "There is no silicon channel, gate metal or fixed charge, and the layer was put at the interface by hand. The potentials have no explicit long-range electrostatics. PET-MAD's energies favour large dipoles more than r²SCAN's do, so it probably exaggerates differences between layers. The slab's free faces can set its gap. The melt's height is fixed by an assumed volume for each oxide, which the added thickness mostly repeats.", "note": "This is one small glass. Its step scatters from glass to glass by 0.6 to 1.2 V, depending on the layer, so only the mean of many is a prediction. A state's shares are as the DFT code divides it among the atoms, and another division would give other shares.", "zero_of_the_shifts": "The blank only adds HfO₂ to HfO₂, which should shift nothing, yet its vacuum step lies 0.26 ± 0.05 V from that of the stack with no layer, for an unknown cause. So the zero of these shifts is unsure by about that much, and those from the blank were mostly more negative than the measured ones.", "threshold_shift_of_all_cells_V": {"mean": -0.271, "standard_error": 0.072, "cells": 125, "mean_from_the_stack_with_no_layer": -0.012}, "r2SCAN": {"vacuum_step_hafnia_less_silica_eV": -1.233, "slab_gap_eV": 2.326, "highest_filled_state_shares": {"Si": 0.0, "O": 0.94, "Hf": 0.05, "V": 0.01, "Nb": 0.0}, "lowest_empty_state_shares": {"Si": 0.0, "O": 0.26, "Hf": 0.03, "V": 0.68, "Nb": 0.03}, "threshold_shift_V": -0.276, "largest_force_left_eV_per_angstrom": 0.092, "dopants": {"Nb": {"effective_coordination_number": 4.46, "oxygen_bond_angstrom": 1.904, "share_of_its_oxygens_on_Si": 0.0, "share_of_its_oxygens_on_Hf": 0.9}, "V": {"effective_coordination_number": 3.82, "oxygen_bond_angstrom": 1.731, "share_of_its_oxygens_on_Si": 0.36, "share_of_its_oxygens_on_Hf": 0.6}}, "Si_O_Si_bridges": 41, "oxygens_on_one_Si": 14, "O_O_bonds": 0}, "structure_from_the_learned_potentials": {"cell_angstrom": [10.5, 10.5, 30.0], "elements": "Si O O O O O O Si O Si O O Si O Si Si O O O O O O O Si O Si Si Si O Si O O Si O Si O O O Si Si O O O O O O Si Si O O O O O O Si Si O O O O O Si Si O O O O Si O Si O Si O Hf Hf O Hf Hf Hf O O Hf Hf O O Hf Hf O Hf O O O O O O O Hf O Hf Hf O O O Hf O O O O O O Hf O O Hf O O O Hf O O O Hf O O O Hf O Hf O O O O O O O Hf Hf O Hf Hf O O O O O O V O O O O V O V O Nb O O V O O V O O O O Nb O V O O O", "tags": "0001010101010001011001101010100111000001011010011110001100101100101111101222212122212212112121222111122122112211111112222221122111212121122121111111111111111111111111111111", "positions_angstrom": [[4.192, 7.309, 6.305], [10.113, 2.678, 6.981], [5.676, 0.878, 5.183], [4.655, 2.545, 12.832], [7.445, 2.252, 6.688], [3.237, 5.036, 11.983], [2.158, 2.069, 6.459], [3.291, 4.155, 15.846], [2.629, 6.923, 6.077], [8.368, 3.02, 12.87], [1.363, 6.406, 8.405], [2.735, 7.149, 10.492], [7.486, 5.762, 8.639], [6.693, 7.176, 8.526], [5.198, 10.013, 6.002], [8.048, 0.326, 9.754], [8.448, 8.192, 6.438], [7.749, 5.43, 10.208], [9.179, 6.508, 12.293], [10.499, 6.681, 6.038], [5.989, 3.708, 5.315], [2.86, 2.454, 10.989], [0.276, 7.685, 10.656], [3.377, 1.341, 7.255], [9.633, 7.632, 16.39], [1.363, 6.176, 6.778], [10.036, 1.328, 11.337], [5.959, 2.256, 6.065], [4.179, 0.254, 11.541], [1.162, 3.162, 7.141], [6.44, 9.789, 7.023], [1.756, 0.848, 20.264], [1.302, 6.605, 9.985], [9.016, 0.133, 11.018], [8.837, 1.728, 7.286], [5.156, 6.067, 5.945], [8.263, 9.516, 8.841], [6.666, 4.734, 7.685], [5.213, 7.354, 9.143], [1.634, 5.016, 12.243], [4.788, 8.552, 5.399], [4.274, 7.262, 12.636], [4.945, 6.082, 10.129], [4.737, 2.256, 7.165], [6.53, 0.402, 10.323], [1.644, 3.34, 8.696], [6.424, 5.077, 6.091], [5.495, 9.909, 11.12], [10.376, 8.808, 13.095], [2.43, 1.254, 13.385], [7.651, 4.433, 12.655], [8.926, 6.031, 7.956], [8.643, 1.626, 8.893], [3.774, 10.405, 6.671], [3.506, 1.584, 12.21], [7.816, 5.789, 11.804], [4.245, 7.67, 7.902], [7.83, 5.786, 5.59], [5.183, 8.674, 10.121], [1.404, 4.589, 6.454], [1.245, 6.527, 12.961], [10.483, 7.436, 12.252], [8.938, 6.659, 6.445], [8.978, 0.225, 6.673], [9.216, 2.709, 11.526], [2.813, 1.052, 8.752], [0.956, 5.195, 10.763], [2.001, 2.093, 9.687], [0.646, 1.388, 10.189], [3.89, 6.378, 11.346], [6.619, 6.733, 12.303], [8.029, 9.513, 7.231], [7.862, 8.921, 21.18], [9.534, 1.56, 24.39], [4.286, 9.394, 23.29], [0.788, 7.955, 24.814], [6.035, 1.559, 24.391], [5.381, 2.604, 17.21], [9.534, 6.81, 24.389], [7.446, 6.256, 17.579], [2.536, 8.277, 22.997], [7.784, 9.397, 23.293], [2.536, 6.806, 24.386], [10.475, 2.674, 18.948], [0.782, 5.514, 24.756], [0.785, 4.143, 23.288], [9.362, 7.517, 20.748], [7.78, 5.516, 24.763], [0.756, 4.518, 19.291], [2.003, 7.969, 16.017], [7.786, 2.709, 24.817], [5.884, 9.428, 19.121], [6.036, 3.029, 23.001], [4.163, 8.993, 21.168], [7.786, 7.958, 24.817], [4.285, 7.955, 24.815], [7.784, 4.146, 23.291], [9.967, 8.067, 19.036], [3.202, 0.03, 19.052], [5.985, 2.438, 20.856], [1.545, 0.308, 17.798], [2.535, 3.027, 22.996], [4.283, 2.706, 24.815], [0.82, 2.356, 14.447], [7.78, 0.267, 24.765], [9.523, 0.307, 22.806], [4.486, 3.097, 15.41], [0.912, 5.7, 17.708], [0.788, 2.705, 24.814], [2.531, 0.302, 22.804], [2.629, 7.626, 20.774], [8.21, 3.565, 17.792], [7.086, 1.095, 19.895], [4.009, 4.87, 19.4], [0.782, 8.116, 21.309], [2.257, 5.801, 19.963], [10.02, 2.162, 16.282], [0.786, 9.393, 23.289], [9.534, 8.281, 23.002], [6.03, 0.306, 22.805], [0.782, 0.264, 24.758], [4.285, 4.144, 23.288], [2.532, 5.552, 22.804], [7.469, 3.832, 21.03], [7.211, 1.921, 13.161], [6.036, 6.807, 24.39], [6.029, 5.556, 22.803], [6.024, 8.127, 20.638], [4.14, 1.226, 17.76], [9.051, 0.11, 18.412], [4.286, 0.264, 24.761], [3.212, 5.48, 14.975], [6.036, 8.28, 23.002], [4.264, 3.8, 21.184], [9.523, 5.556, 22.804], [7.752, 4.931, 19.311], [2.987, 7.385, 14.451], [9.535, 3.031, 23.002], [2.535, 1.557, 24.388], [0.814, 7.626, 17.568], [4.285, 5.513, 24.76], [6.714, 0.984, 17.344], [7.384, 6.656, 20.264], [4.842, 8.07, 14.81], [7.493, 8.916, 17.221], [1.151, 3.792, 13.104], [5.756, 2.166, 14.158], [8.862, 4.947, 15.692], [6.141, 9.346, 12.548], [1.931, 3.293, 15.815], [1.025, 3.647, 21.226], [8.548, 3.452, 16.086], [4.217, 1.352, 20.478], [6.026, 7.898, 13.548], [0.834, 0.157, 15.094], [10.453, 1.219, 17.878], [9.322, 2.95, 14.173], [5.781, 3.624, 19.045], [7.233, 10.494, 18.546], [2.458, 8.564, 18.996], [4.668, 6.635, 20.068], [1.083, 10.073, 13.58], [9.597, 5.453, 19.914], [0.128, 0.987, 12.79], [3.974, 4.434, 17.356], [2.582, 3.305, 19.277], [2.496, 2.379, 20.942], [2.435, 9.119, 13.413], [7.944, 7.507, 16.501], [6.875, 2.964, 15.598], [5.424, 0.728, 14.69], [7.303, 7.659, 14.706]]}, "structure_after_r2SCAN": {"cell_angstrom": [10.5, 10.5, 30.0], "elements": "Si O O O O O O Si O Si O O Si O Si Si O O O O O O O Si O Si Si Si O Si O O Si O Si O O O Si Si O O O O O O Si Si O O O O O O Si Si O O O O O Si Si O O O O Si O Si O Si O Hf Hf O Hf Hf Hf O O Hf Hf O O Hf Hf O Hf O O O O O O O Hf O Hf Hf O O O Hf O O O O O O Hf O O Hf O O O Hf O O O Hf O O O Hf O Hf O O O O O O O Hf Hf O Hf Hf O O O O O O V O O O O V O V O Nb O O V O O V O O O O Nb O V O O O", "tags": "0001010101010001011001101010100111000001011010011110001100101100101111101222212122212212112121222111122122112211111112222221122111212121122121111111111111111111111111111111", "positions_angstrom": [[4.192, 7.309, 6.305], [10.113, 2.678, 6.981], [5.676, 0.878, 5.183], [4.75, 2.538, 12.736], [7.445, 2.252, 6.688], [3.277, 5.081, 11.987], [2.158, 2.069, 6.459], [3.44, 4.209, 15.733], [2.629, 6.923, 6.077], [8.454, 2.966, 12.8], [1.363, 6.406, 8.405], [2.749, 7.172, 10.469], [7.486, 5.762, 8.639], [6.693, 7.176, 8.526], [5.198, 10.013, 6.002], [8.05, 0.329, 9.748], [8.448, 8.192, 6.438], [7.754, 5.421, 10.206], [9.205, 6.483, 12.281], [10.499, 6.681, 6.038], [5.989, 3.708, 5.315], [2.822, 2.427, 11.008], [0.286, 7.698, 10.661], [3.377, 1.341, 7.255], [9.838, 7.767, 16.23], [1.363, 6.176, 6.778], [10.085, 1.285, 11.272], [5.959, 2.256, 6.065], [4.193, 0.24, 11.534], [1.162, 3.162, 7.141], [6.44, 9.789, 7.023], [1.977, 0.964, 20.121], [1.312, 6.624, 9.979], [9.018, 0.121, 11.012], [8.837, 1.728, 7.286], [5.156, 6.067, 5.945], [8.263, 9.516, 8.841], [6.666, 4.734, 7.685], [5.213, 7.354, 9.143], [1.674, 5.049, 12.235], [4.788, 8.552, 5.399], [4.327, 7.362, 12.554], [4.956, 6.08, 10.118], [4.737, 2.256, 7.165], [6.528, 0.427, 10.292], [1.644, 3.34, 8.696], [6.424, 5.077, 6.091], [5.511, 9.919, 11.087], [10.367, 8.791, 13.116], [2.533, 1.282, 13.434], [7.72, 4.375, 12.628], [8.926, 6.031, 7.956], [8.643, 1.626, 8.893], [3.774, 10.405, 6.671], [3.551, 1.582, 12.206], [7.851, 5.747, 11.803], [4.245, 7.67, 7.902], [7.83, 5.786, 5.59], [5.191, 8.684, 10.098], [1.404, 4.589, 6.454], [1.271, 6.55, 12.948], [10.494, 7.429, 12.252], [8.938, 6.659, 6.445], [8.978, 0.225, 6.673], [9.318, 2.691, 11.463], [2.813, 1.052, 8.752], [0.993, 5.21, 10.757], [1.999, 2.085, 9.677], [0.651, 1.319, 10.09], [3.91, 6.417, 11.325], [6.635, 6.649, 12.348], [8.029, 9.513, 7.231], [8.034, 9.061, 20.99], [9.717, 1.76, 24.198], [4.47, 9.593, 23.097], [0.971, 8.154, 24.622], [6.218, 1.758, 24.199], [5.571, 2.694, 17.078], [9.717, 7.009, 24.197], [7.672, 6.361, 17.384], [2.719, 8.476, 22.805], [7.967, 9.596, 23.1], [2.719, 7.006, 24.194], [10.673, 2.762, 18.82], [0.965, 5.713, 24.564], [0.968, 4.342, 23.096], [9.536, 7.622, 20.599], [7.963, 5.716, 24.57], [0.936, 4.622, 19.112], [2.2, 8.106, 15.924], [7.97, 2.908, 24.624], [6.021, 9.58, 18.958], [6.219, 3.228, 22.809], [4.32, 9.172, 20.961], [7.97, 8.157, 24.625], [4.468, 8.154, 24.623], [7.967, 4.346, 23.098], [10.14, 8.173, 18.896], [3.464, 0.089, 18.963], [6.191, 2.577, 20.699], [1.778, 0.396, 17.698], [2.719, 3.226, 22.803], [4.466, 2.905, 24.623], [0.958, 2.368, 14.41], [7.964, 0.466, 24.573], [9.706, 0.507, 22.613], [4.636, 3.16, 15.289], [1.084, 5.813, 17.534], [0.971, 2.904, 24.622], [2.714, 0.502, 22.612], [2.818, 7.706, 20.637], [8.382, 3.683, 17.628], [7.276, 1.212, 19.766], [4.197, 5.003, 19.236], [0.964, 8.177, 21.156], [2.439, 5.907, 19.772], [10.205, 2.27, 16.212], [0.969, 9.592, 23.096], [9.717, 8.48, 22.809], [6.214, 0.505, 22.613], [0.965, 0.463, 24.566], [4.468, 4.343, 23.096], [2.715, 5.752, 22.611], [7.662, 3.983, 20.869], [7.306, 1.854, 13.051], [6.219, 7.006, 24.198], [6.212, 5.755, 22.611], [6.203, 8.262, 20.462], [4.369, 1.317, 17.677], [9.256, 0.207, 18.324], [4.469, 0.463, 24.568], [3.315, 5.528, 14.856], [6.22, 8.479, 22.809], [4.444, 3.953, 21.011], [9.706, 5.756, 22.612], [7.955, 5.057, 19.141], [3.099, 7.438, 14.364], [9.718, 3.23, 22.809], [2.719, 1.757, 24.196], [1.008, 7.741, 17.457], [4.468, 5.712, 24.567], [6.948, 1.107, 17.207], [7.552, 6.792, 20.059], [4.971, 8.059, 14.771], [7.693, 9.033, 17.133], [1.198, 3.821, 13.085], [5.87, 2.175, 14.058], [9.013, 4.999, 15.465], [6.233, 9.356, 12.476], [2.089, 3.334, 15.739], [1.209, 3.795, 21.051], [8.705, 3.517, 15.919], [4.416, 1.498, 20.361], [6.129, 7.931, 13.498], [0.84, 0.161, 15.073], [10.676, 1.286, 17.778], [9.415, 2.867, 14.095], [5.965, 3.73, 18.89], [7.432, 10.609, 18.413], [2.629, 8.638, 18.87], [4.833, 6.765, 19.943], [1.08, 10.048, 13.564], [9.785, 5.568, 19.745], [0.27, 0.961, 12.69], [4.16, 4.532, 17.208], [2.774, 3.424, 19.106], [2.694, 2.517, 20.773], [2.451, 9.142, 13.316], [8.153, 7.647, 16.358], [7.022, 3.024, 15.435], [5.518, 0.762, 14.65], [7.461, 7.8, 14.605]]}, "run_times": ["melt and quench of 2 cells with the learned potential PET-MAD, 64 runs (172 atoms): 3,737 to 7,446 s each on 4 vCPUs (AMD EPYC, Intel Xeon).", "r²SCAN relaxation, 128 runs (172 atoms): 113 to 1,363 s each on 16 vCPUs (AMD EPYC, Intel Xeon).", "HSE06 single point, 4 runs (172 atoms): 660 to 1,230 s each on 16 vCPUs (AMD EPYC, Intel Xeon)."]}